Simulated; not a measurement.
{"formula": "AgCu2F8", "space_group": "P2_1/c", "property": "relaxed structure and formation energy", "method": {"name": "r²SCAN", "program": "dft", "known_error": "On layered and molecular crystals in our tests, it missed measured formation enthalpies by 0.09 eV per atom on average, and without dispersion forces made volumes 4% too large. Its competing phases and elements may have used any of our builds. Put on one zero, their energies agreed within 0.13 meV per atom in nine of ten, but about one magnetic run in fifty ended in another state."}, "notes": ["A learned potential took the relaxation's first steps, and DFT finished it. No distortion of lower symmetry was looked for, except any that an order of spins or orbitals brings, so the crystal may be unstable against one.", "The hull is built from a list of measured and predicted phases of these elements, in the same method. Most of those were relaxed by a learned potential and then loosely by DFT, which in a few left the potential's cell as it was.", "In our tests the cohesive energies of 22 transition metals missed by 0.4 eV per atom on average, and a compound carries its elements' errors in proportion.", "A label such as F1 counts that element's sites, in the structure's order.", "The formation energy is relative to fcc Ag, fcc Cu and F₂ molecules.", "Our list of phases has no other structure of this formula, so none was compared.", "Its gap is called direct or indirect in the zone of the magnetic cell, which is twice as large as the crystal's primitive cell and folds its bands.", "r²SCAN can choose the wrong magnetic order, or give one to a crystal that really has none."], "caution": "Some of these results are doubtful; see the notes after them.", "values": {"formation_energy_eV_per_atom": -1.468, "energy_above_hull_meV_per_atom": 107, "cohesive_energy_eV_per_atom": 3.08, "band_gap_eV": 0.79, "gap_is_direct": false, "least_direct_gap_eV": 0.88, "density_g_per_cm3": 4.7, "volume_Å3_per_atom": 12.43, "magnetic_order": "antiferromagnetic", "kind_of_order_is_decided_in_this_method": true, "net_moment_μB_per_formula_unit": 0.0, "dimensions_of_bonding": 1, "is_polar": false, "nearest_neighbours_Å": {"Cu–F": 1.75, "Ag–F": 2.1}, "neighbours": {"Ag": "8 F (4 at 2.10, 2 at 2.60 and 2 at 2.69 Å)", "Cu": "4 F (2 at 1.75 and 2 at 1.78 Å) [CuF₄ square]", "F1": "1 Cu at 1.75 Å and 1 Ag at 2.69 Å (Cu–F–Ag 102°)", "F2": "1 Cu at 1.78 Å and 1 Ag at 2.10 Å (Cu–F–Ag 128°)", "F3": "1 Cu at 1.75 Å and 1 Ag at 2.60 Å (Cu–F–Ag 106°)", "F4": "1 Cu at 1.78 Å and 1 Ag at 2.10 Å (Cu–F–Ag 135°)"}, "shortest_distances_of_other_pairs_Å": {"Cu–Cu": 3.48, "Ag–Cu": 3.5}, "lowest_mixture_of_other_formulas": [{"formula": "AgCuF5", "space_group": "P-1", "share_of_atoms": 0.636, "formation_energy_eV_per_atom": -1.526, "structure_is_by_analogy": true}, {"formula": "CuF3", "space_group": "R-3c", "share_of_atoms": 0.364, "formation_energy_eV_per_atom": -1.662, "structure_is_from": "our own calculations"}], "energy_above_that_mixture_meV_per_atom": 107}, "structure": {"cell": {"a": 5.097, "b": 10.473, "c": 6.442, "beta": 127.36}, "sites": [["Ag", "2a", 0, 0, 0], ["Cu", "4e", 0.2786, 0.1871, 0.5478], ["F", "4e", -0.0034, 0.7165, 0.724], ["F", "4e", 0.1028, 0.0443, 0.3603], ["F", "4e", 0.4513, 0.1755, 0.2387], ["F", "4e", 0.4565, 0.5909, 0.6706]], "relaxed_in": "r²SCAN", "before_relaxation": {"source": "a guess, made by putting other elements into another crystal's structure, and relaxing or resizing it with learned potentials", "space_group": "P2_1/c", "cell": {"a": 5.028, "b": 10.563, "c": 6.828, "beta": 130.76}, "sites": [["Ag", "2a", 0, 0, 0], ["Cu", "4e", 0.2776, 0.1914, 0.5237], ["F", "4e", 0.0082, 0.7193, 0.7601], ["F", "4e", 0.1101, 0.0447, 0.3484], ["F", "4e", 0.4504, 0.1684, 0.2051], ["F", "4e", 0.4531, 0.6018, 0.6822]]}}, "notes_on_the_results": {"notes": ["Through its 8 F, Ag shares edges with 2 Cu, and corners with 4 Cu. Through its 4 F, Cu shares an edge with 1 Ag, and corners with 2 Ag.", "The strongest bonds, judged by their lengths, form chains, and the shortest contact between those is Cu–F at 2.59 Å.", "Without a U, the gap in r²SCAN of a compound with moments on an open d shell can be several times too narrow."]}, "run_times": {"relaxation_and_ground_state": ["The learned potential PET-MAD, first guess at the structure, which DFT may not use (22 atoms): 19 s on 4 vCPUs (AMD EPYC).", "r²SCAN single point, 2 runs (22 atoms): 24 s (72 k-points, light settings) and 28 s (40 k-points, spin-polarised) on 4 vCPUs (AMD EPYC).", "r²SCAN single point, 11 runs (spin-polarised): from 11 s (22 atoms, 80 k-points, light settings) to 38 s (44 atoms, 40 k-points, light settings) on 16 vCPUs (AMD EPYC), summing to 4.4 min.", "r²SCAN relaxation, 5 runs (spin-polarised): from 20 s (22 atoms, 144 k-points, 2 steps) to 64 s (44 atoms, 72 k-points, 2 steps) on 16 vCPUs (AMD EPYC), summing to 3.0 min.", "r²SCAN single point with band energies, 2 runs (44 atoms, 72 k-points, spin-polarised): 2.1 min (bands at 32 k-points) and 3.5 min (bands at 108 k-points) on 16 vCPUs (AMD EPYC).", "Together these used 3.5 vCPU-hours."]}}